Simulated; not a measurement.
{"material": "amorphous Si₀.₈Zr₀.₂O₂ on monolayer WS₂", "family": "amorphous insulators on monolayer channels", "design": {"channel": "WS2", "host": "Si", "guest": "Zr", "share": 0.2, "nitrogen": 0}, "what": "one cell of amorphous Si₀.₈Zr₀.₂O₂", "formula": "Zr7O70Si28", "method": "Quenched from the melt with the learned potential PET-MAD, which also gave the vibrations, and relaxed with its cell in r²SCAN (our DFT code). The gap with vibrations is from one snapshot, so its difference from the gap at rest is noisy. A gap is at Γ. It passes over one filled level for every 20 anions, and up to as many empty ones that are spread over fewer than ten atoms. The optical permittivity is from r²SCAN in VASP.", "check_against_measurements": {"summary": "This method failed its check, against 20 barriers for holes by photoemission on MoS₂ and WS₂ of one or more layers. A change of insulator was 1.31 eV off (root mean square), where 0.5 was allowed and predicting no change gives 1.28. The values were 1.0 eV off, and the worst, one each of TiO₂ and ZnO, 2.5 eV. Three changes of channel on silica were 0.95 eV off, against 0.57. Six conduction edges by internal photoemission were from 0.4 eV too low to 1.4 eV too high. These figures are from before hydrogen was tethered to the anions in the melt. The channel's gap, which the barrier for electrons subtracts, is unchecked, as are the density, the permittivity and the bonds.", "properties": {}}, "caveats": ["By our own rule, a cell is partly crystallised if its cations' strongest Bragg peak is over half a perfect crystal's. Glassy ones have 0.15 to 0.4 of it, and some lie between.", "The hybrid's gaps of these glasses can miss those of real films by about 2 eV either way. Silica's is 9.9 eV against a measured 8.9 (Afanas'ev and Stesmans, 2000)."], "quench_ps": 13.8, "partly_crystallised": false, "density_g_cm3": 2.761, "optical_permittivity_zz": 2.493, "gap_ev": {"r2scan": 5.617, "hse06": 6.631, "dielectric_dependent_pbe0": 8.965, "dielectric_dependent_pbe0_with_vibrations": 8.904}, "cations": {"Si": {"anions_around": 4.0, "median_bond_angstrom": 1.622}, "Zr": {"anions_around": 5.286, "median_bond_angstrom": 1.996}}, "largest_force_left_ev_angstrom": 0.037, "structure_from_learned_potential": {"lattice_angstrom": [[11.586, 0.0, 0.0], [0.0, 11.586, 0.0], [0.0, 0.0, 11.586]], "sites_fractional": [["O", 0.1213, 0.9974, 0.5554], ["O", 0.7716, 0.4496, 0.6507], ["O", 0.3483, 0.437, 0.1117], ["O", 0.428, 0.0965, 0.3029], ["O", 0.1513, 0.6164, 0.0102], ["O", 0.5243, 0.631, 0.8997], ["Si", 0.8485, 0.2858, 0.9665], ["Si", 0.0349, 0.2913, 0.4793], ["Si", 0.4976, 0.0783, 0.1824], ["Si", 0.2743, 0.9991, 0.1109], ["Si", 0.3747, 0.5449, 0.6281], ["Si", 0.4488, 0.6388, 0.3989], ["Si", 0.8749, 0.107, 0.3522], ["O", 0.2005, 0.3527, 0.9633], ["O", 0.5691, 0.4661, 0.1275], ["O", 0.0169, 0.8291, 0.3693], ["Si", 0.2002, 0.1125, 0.5566], ["O", 0.7406, 0.1365, 0.3793], ["O", 0.9345, 0.6557, 0.0606], ["Si", 0.7235, 0.3385, 0.7244], ["O", 0.5769, 0.1893, 0.1562], ["O", 0.6951, 0.7666, 0.2334], ["Zr", 0.9486, 0.4769, 0.7089], ["Si", 0.4478, 0.5221, 0.1667], ["O", 0.7993, 0.1639, 0.0235], ["O", 0.6216, 0.8003, 0.7993], ["O", 0.4008, 0.0542, 0.0814], ["O", 0.7862, 0.8036, 0.4357], ["O", 0.106, 0.3796, 0.3937], ["O", 0.7301, 0.9804, 0.8569], ["Zr", 0.6797, 0.0961, 0.5369], ["Si", 0.3207, 0.4201, 0.9753], ["O", 0.1384, 0.1723, 0.8364], ["Si", 0.4421, 0.0927, 0.6728], ["O", 0.889, 0.8054, 0.8847], ["O", 0.1249, 0.7281, 0.1852], ["O", 0.4034, 0.4244, 0.6924], ["O", 0.4568, 0.2103, 0.7429], ["Si", 0.469, 0.3406, 0.7833], ["O", 0.2725, 0.9377, 0.3852], ["O", 0.7642, 0.9429, 0.1044], ["O", 0.3033, 0.0828, 0.6492], ["O", 0.5511, 0.7372, 0.3995], ["Si", 0.3939, 0.6504, 0.8537], ["O", 0.4109, 0.6488, 0.1218], ["O", 0.5119, 0.0998, 0.5512], ["O", 0.0236, 0.593, 0.6106], ["Si", 0.6352, 0.9334, 0.7597], ["O", 0.507, 0.9943, 0.7528], ["O", 0.1199, 0.6065, 0.4024], ["Si", 0.0953, 0.8734, 0.6161], ["O", 0.9202, 0.507, 0.3623], ["O", 0.7146, 0.5953, 0.408], ["Zr", 0.2758, 0.7287, 0.0612], ["O", 0.9642, 0.2057, 0.3929], ["O", 0.0667, 0.5116, 0.1983], ["O", 0.422, 0.3456, 0.9138], ["O", 0.1668, 0.766, 0.5484], ["O", 0.113, 0.2223, 0.5744], ["O", 0.5959, 0.8121, 0.029], ["Si", 0.1387, 0.6259, 0.5423], ["O", 0.7372, 0.6574, 0.9494], ["O", 0.918, 0.5808, 0.8407], ["O", 0.6045, 0.3722, 0.7853], ["O", 0.2412, 0.5442, 0.5867], ["O", 0.8172, 0.3131, 0.8288], ["Si", 0.2957, 0.0646, 0.3346], ["Si", 0.1002, 0.298, 0.8847], ["Si", 0.6214, 0.7272, 0.9202], ["Zr", 0.6668, 0.3364, 0.1675], ["O", 0.2202, 0.0775, 0.215], ["O", 0.3385, 0.7662, 0.9069], ["Si", 0.8642, 0.9423, 0.8715], ["Zr", 0.7904, 0.4515, 0.45], ["O", 0.1935, 0.9814, 0.0002], ["Si", 0.0549, 0.4973, 0.3364], ["O", 0.8888, 0.0002, 0.4417], ["Si", 0.8503, 0.05, 0.0891], ["O", 0.9606, 0.8428, 0.5873], ["O", 0.4579, 0.5674, 0.5201], ["O", 0.4595, 0.5336, 0.3053], ["Si", 0.6886, 0.7264, 0.3693], ["O", 0.3275, 0.7011, 0.3768], ["O", 0.2552, 0.1515, 0.4345], ["Si", 0.0603, 0.6238, 0.1133], ["O", 0.8996, 0.0841, 0.2151], ["O", 0.2895, 0.8697, 0.167], ["O", 0.9395, 0.3675, 0.5484], ["O", 0.0674, 0.3819, 0.7792], ["O", 0.9373, 0.9966, 0.9893], ["O", 0.6957, 0.9571, 0.6357], ["Zr", 0.1894, 0.797, 0.3381], ["O", 0.9449, 0.0039, 0.7791], ["O", 0.3897, 0.6522, 0.7155], ["O", 0.3234, 0.5401, 0.9033], ["Si", 0.6537, 0.8663, 0.1441], ["Si", 0.8743, 0.6733, 0.9339], ["Si", 0.9132, 0.862, 0.455], ["O", 0.1404, 0.8839, 0.7467], ["O", 0.9876, 0.2806, 0.9685], ["O", 0.7899, 0.3764, 0.0526], ["O", 0.5682, 0.9585, 0.2025], ["O", 0.7173, 0.3625, 0.3275], ["O", 0.7153, 0.2304, 0.6355], ["Zr", 0.1012, 0.0101, 0.8577]]}, "structure_after_r2scan": {"lattice_angstrom": [[11.566, -0.139, -0.47], [-0.139, 11.707, 0.461], [-0.47, 0.461, 11.342]], "sites_fractional": [["O", 0.1285, 0.9833, 0.5461], ["O", 0.7642, 0.4527, 0.6379], ["O", 0.3654, 0.439, 0.1266], ["O", 0.4292, 0.094, 0.3006], ["O", 0.1587, 0.6253, 0.0038], ["O", 0.5245, 0.637, 0.9049], ["Si", 0.8514, 0.2841, 0.9682], ["Si", 0.025, 0.288, 0.4891], ["Si", 0.4916, 0.0848, 0.1764], ["Si", 0.2711, 0.9993, 0.1043], ["Si", 0.3679, 0.5381, 0.6356], ["Si", 0.4523, 0.6353, 0.4081], ["Si", 0.8635, 0.1096, 0.3489], ["O", 0.2128, 0.3456, 0.9863], ["O", 0.5807, 0.4899, 0.1345], ["O", 0.0202, 0.8236, 0.3574], ["Si", 0.1991, 0.1025, 0.5482], ["O", 0.7285, 0.1183, 0.3768], ["O", 0.9412, 0.6396, 0.0582], ["Si", 0.718, 0.3419, 0.7188], ["O", 0.5733, 0.1963, 0.1524], ["O", 0.6676, 0.7632, 0.2274], ["Zr", 0.9404, 0.48, 0.7195], ["Si", 0.4588, 0.536, 0.1727], ["O", 0.7923, 0.158, 0.9935], ["O", 0.6214, 0.8074, 0.786], ["O", 0.3873, 0.0721, 0.0709], ["O", 0.7904, 0.8039, 0.4221], ["O", 0.1045, 0.3742, 0.4072], ["O", 0.7549, 0.9773, 0.842], ["Zr", 0.6462, 0.1214, 0.5238], ["Si", 0.3323, 0.4174, 0.9889], ["O", 0.1436, 0.1811, 0.856], ["Si", 0.4359, 0.1022, 0.6916], ["O", 0.9098, 0.8078, 0.8858], ["O", 0.1318, 0.729, 0.176], ["O", 0.3954, 0.4178, 0.7098], ["O", 0.44, 0.2046, 0.7766], ["Si", 0.4692, 0.3344, 0.8044], ["O", 0.2777, 0.9324, 0.3894], ["O", 0.7513, 0.9521, 0.119], ["O", 0.2918, 0.0765, 0.6696], ["O", 0.559, 0.7294, 0.4177], ["Si", 0.3904, 0.649, 0.8534], ["O", 0.409, 0.6586, 0.1186], ["O", 0.4818, 0.1314, 0.5622], ["O", 0.0149, 0.5893, 0.6067], ["Si", 0.6428, 0.9422, 0.7538], ["O", 0.5178, 0.0043, 0.7639], ["O", 0.1096, 0.6025, 0.4], ["Si", 0.1042, 0.8557, 0.6106], ["O", 0.9168, 0.4869, 0.3394], ["O", 0.7246, 0.5924, 0.3998], ["Zr", 0.2755, 0.7478, 0.0496], ["O", 0.9385, 0.2159, 0.4009], ["O", 0.0866, 0.5062, 0.1989], ["O", 0.438, 0.3484, 0.9384], ["O", 0.1708, 0.7537, 0.5468], ["O", 0.1114, 0.2019, 0.5739], ["O", 0.5899, 0.828, 0.0112], ["Si", 0.1308, 0.6171, 0.5425], ["O", 0.74, 0.676, 0.9549], ["O", 0.9007, 0.5878, 0.8344], ["O", 0.6056, 0.3596, 0.7884], ["O", 0.2319, 0.5315, 0.5918], ["O", 0.8254, 0.328, 0.8243], ["Si", 0.2961, 0.0596, 0.3311], ["Si", 0.1041, 0.2978, 0.9053], ["Si", 0.6198, 0.7377, 0.9164], ["Zr", 0.6619, 0.3453, 0.1636], ["O", 0.2153, 0.0711, 0.2031], ["O", 0.3382, 0.7646, 0.8923], ["Si", 0.8902, 0.9442, 0.8818], ["Zr", 0.7943, 0.4453, 0.4441], ["O", 0.2009, 0.9608, 0.983], ["Si", 0.0545, 0.4898, 0.3341], ["O", 0.9093, 0.9951, 0.419], ["Si", 0.8405, 0.0531, 0.0862], ["O", 0.9676, 0.8312, 0.5781], ["O", 0.4528, 0.5548, 0.5314], ["O", 0.4725, 0.5413, 0.3142], ["Si", 0.687, 0.7231, 0.3681], ["O", 0.3295, 0.6952, 0.3776], ["O", 0.2561, 0.1433, 0.4272], ["Si", 0.0734, 0.6205, 0.1084], ["O", 0.8831, 0.111, 0.2081], ["O", 0.2967, 0.8733, 0.1719], ["O", 0.9415, 0.3624, 0.5609], ["O", 0.0677, 0.3931, 0.7989], ["O", 0.931, 0.9896, 0.0126], ["O", 0.6769, 0.9793, 0.6195], ["Zr", 0.1926, 0.7939, 0.3339], ["O", 0.9777, 0.0095, 0.7946], ["O", 0.385, 0.6483, 0.7116], ["O", 0.3238, 0.5344, 0.9036], ["Si", 0.6378, 0.8738, 0.1374], ["Si", 0.8749, 0.6767, 0.93], ["Si", 0.9207, 0.8581, 0.4384], ["O", 0.1499, 0.8653, 0.745], ["O", 0.9914, 0.2788, 0.9848], ["O", 0.7909, 0.3625, 0.0551], ["O", 0.552, 0.9604, 0.1893], ["O", 0.7026, 0.3501, 0.3356], ["O", 0.7049, 0.2388, 0.6312], ["Zr", 0.1464, 0.019, 0.8185]]}, "run_times": ["r²SCAN and HSE06 on the channel in our DFT code, 2 runs (3 to 12 atoms): 22 to 28 s each on 16 vCPUs (AMD EPYC, Intel Xeon).", "melt, quench and vibrations of the glass with PET-MAD, 6 runs (105 atoms): 2,096 to 2,919 s each on 4 vCPUs (AMD EPYC).", "r²SCAN relaxation of the glass in our DFT code, 6 runs (105 atoms): 147 to 298 s each on 16 vCPUs (AMD EPYC, Intel Xeon).", "levels of the glass in our DFT code, once with HSE06 and twice with dielectric-dependent PBE0, 6 runs (105 atoms): 172 to 448 s each on 16 vCPUs (AMD EPYC, Intel Xeon).", "melt and quench of the film with PET-MAD, 16 runs (132 atoms): 1,744 to 2,681 s each on 4 vCPUs (AMD EPYC).", "relaxation of the sheet on the film with PET-MAD and D3, 16 runs (168 atoms): 298 to 774 s each on 4 vCPUs (AMD EPYC, Intel Xeon).", "r²SCAN+rVV10 relaxation of the stack in our DFT code, 16 runs (168 atoms): 59 to 331 s each on 16 vCPUs (AMD EPYC, Intel Xeon)."]}